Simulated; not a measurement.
{"series": "Core levels of the products of the adsorption of BCl3 on amorphous Al₂O₃", "what_changes": "how the surface is ended", "about": "These values are gathered from the members' own records, and the series may have further members that aren't given here. A pair of members is compared in the methods that have both. The methods disagree on it if two put it in opposite orders, each by more than any stated margin, and it's otherwise too close to tell if one is within that margin. Signs are counted likewise. A percentage is null where the mean size is within the margin. Agreement between methods doesn't show that they're right.", "quantities": [{"quantity": "B 1s binding energy from the clean face's vacuum level, in eV", "methods_and_checks": ["Plane-wave PAW DFT in VASP 6.6.1, as the difference of total energies with and without a core hole, corrected on a surface for the hole's periodic images. Each functional takes the same structure, which r²SCAN+rVV10 in our DFT code relaxed, mostly from a learned potential's proposal. Each element's binding energies are tied to one measured line, so the functionals' agreement on their size shows little, and it's their changes between members that test them. The runs have a frozen core, and on our test molecules r²SCAN's 2p shifts of Al, Si, P and S were on average 6 to 7% larger than all-electron PySCF's, by up to 0.6 eV, and some metals' were off by as large a share or more. A small shift whose initial- and final-state parts nearly cancel can be off by a larger one. A member with unlike atoms of an element gives the sort that its note names. Unless the quantity names an element, that atom can be of another element from one member to the next, as the one that binds comes first. Outside metals each face has its own zero, its vacuum level, so a change of binding energy between faces includes that of their potentials, and spectra wouldn't show it as it stands. Members can differ in their site and coverage, and their own records have the known errors."], "members": [{"member": "bare amorphous Al₂O₃", "note": "1s of B in BCl2, bonded to 2 Cl, and to 2 O of the surface; its sort is unchecked against measurements", "r²SCAN": 199.26, "HSE06": 199.21, "PBEsol": 199.23}, {"member": "amorphous Al₂O₃ with 7.2 F per nm²", "note": "1s of B in BCl2, bonded to 2 Cl, and to O of the surface; its sort is unchecked against measurements", "r²SCAN": 199.26, "HSE06": 199.25, "PBEsol": 199.18}], "agreement": {"margin": 0.1, "all methods": {"on_each_member's_sign": {"agree": 2, "disagree": 0}, "on_each_pair's_order": {"agree": 0, "disagree": 0, "too_close_to_tell": 1}}, "HSE06 against r²SCAN": {"on_each_member's_sign": {"agree": 2, "disagree": 0}, "on_each_pair's_order": {"agree": 0, "disagree": 0, "too_close_to_tell": 1}, "mean_difference": -0.03, "mean_absolute_difference_as_percent_of_the_mean_size": 0.0, "mean_absolute_difference_in_changes_between_members_as_percent_of_their_mean_size": null}, "PBEsol against r²SCAN": {"on_each_member's_sign": {"agree": 2, "disagree": 0}, "on_each_pair's_order": {"agree": 0, "disagree": 0, "too_close_to_tell": 1}, "mean_difference": -0.055, "mean_absolute_difference_as_percent_of_the_mean_size": 0.0, "mean_absolute_difference_in_changes_between_members_as_percent_of_their_mean_size": null}}}, {"quantity": "shift from free BCl3's B bonded to 3 Cl, in eV", "methods_and_checks": ["Plane-wave PAW DFT in VASP 6.6.1, as the difference of total energies with and without a core hole, corrected on a surface for the hole's periodic images. Each functional takes the same structure, which r²SCAN+rVV10 in our DFT code relaxed, mostly from a learned potential's proposal. Each element's binding energies are tied to one measured line, so the functionals' agreement on their size shows little, and it's their changes between members that test them. The runs have a frozen core, and on our test molecules r²SCAN's 2p shifts of Al, Si, P and S were on average 6 to 7% larger than all-electron PySCF's, by up to 0.6 eV, and some metals' were off by as large a share or more. A small shift whose initial- and final-state parts nearly cancel can be off by a larger one. A member with unlike atoms of an element gives the sort that its note names. Unless the quantity names an element, that atom can be of another element from one member to the next, as the one that binds comes first. Outside metals each face has its own zero, its vacuum level, so a change of binding energy between faces includes that of their potentials, and spectra wouldn't show it as it stands. Members can differ in their site and coverage, and their own records have the known errors."], "members": [{"member": "bare amorphous Al₂O₃", "note": "1s of B in BCl2, bonded to 2 Cl, and to 2 O of the surface; counted from free BCl3's B bonded to 3 Cl; its sort is unchecked against measurements", "r²SCAN": -0.72, "HSE06": -0.77, "PBEsol": -0.75}, {"member": "amorphous Al₂O₃ with 7.2 F per nm²", "note": "1s of B in BCl2, bonded to 2 Cl, and to O of the surface; counted from free BCl3's B bonded to 3 Cl; its sort is unchecked against measurements", "r²SCAN": -0.72, "HSE06": -0.73, "PBEsol": -0.8}], "agreement": {"margin": 0.1, "all methods": {"on_each_member's_sign": {"agree": 2, "disagree": 0}, "on_each_pair's_order": {"agree": 0, "disagree": 0, "too_close_to_tell": 1}}, "HSE06 against r²SCAN": {"on_each_member's_sign": {"agree": 2, "disagree": 0}, "on_each_pair's_order": {"agree": 0, "disagree": 0, "too_close_to_tell": 1}, "mean_difference": -0.03, "mean_absolute_difference_as_percent_of_the_mean_size": 4.2, "mean_absolute_difference_in_changes_between_members_as_percent_of_their_mean_size": null}, "PBEsol against r²SCAN": {"on_each_member's_sign": {"agree": 2, "disagree": 0}, "on_each_pair's_order": {"agree": 0, "disagree": 0, "too_close_to_tell": 1}, "mean_difference": -0.055, "mean_absolute_difference_as_percent_of_the_mean_size": 7.6, "mean_absolute_difference_in_changes_between_members_as_percent_of_their_mean_size": null}}}, {"quantity": "Cl 2p3/2 binding energy from the clean face's vacuum level, in eV", "methods_and_checks": ["Plane-wave PAW DFT in VASP 6.6.1, as the difference of total energies with and without a core hole, corrected on a surface for the hole's periodic images. Each functional takes the same structure, which r²SCAN+rVV10 in our DFT code relaxed, mostly from a learned potential's proposal. Each element's binding energies are tied to one measured line, so the functionals' agreement on their size shows little, and it's their changes between members that test them. The runs have a frozen core, and on our test molecules r²SCAN's 2p shifts of Al, Si, P and S were on average 6 to 7% larger than all-electron PySCF's, by up to 0.6 eV, and some metals' were off by as large a share or more. A small shift whose initial- and final-state parts nearly cancel can be off by a larger one. A member with unlike atoms of an element gives the sort that its note names. Unless the quantity names an element, that atom can be of another element from one member to the next, as the one that binds comes first. Outside metals each face has its own zero, its vacuum level, so a change of binding energy between faces includes that of their potentials, and spectra wouldn't show it as it stands. Members can differ in their site and coverage, and their own records have the known errors."], "members": [{"member": "bare amorphous Al₂O₃", "note": "2p3/2 of Cl, bonded to Al of the surface; its sort is unchecked against measurements", "r²SCAN": 204.3, "HSE06": 204.28, "PBEsol": 204.33}, {"member": "amorphous Al₂O₃ with 7.2 F per nm²", "note": "2p3/2 of Cl, bonded to Al of the surface; its sort is unchecked against measurements", "r²SCAN": 205.38, "HSE06": 205.37, "PBEsol": 205.35}], "agreement": {"margin": 0.1, "all methods": {"on_each_member's_sign": {"agree": 2, "disagree": 0}, "on_each_pair's_order": {"agree": 1, "disagree": 0}}, "HSE06 against r²SCAN": {"on_each_member's_sign": {"agree": 2, "disagree": 0}, "on_each_pair's_order": {"agree": 1, "disagree": 0}, "mean_difference": -0.015, "mean_absolute_difference_as_percent_of_the_mean_size": 0.0, "mean_absolute_difference_in_changes_between_members_as_percent_of_their_mean_size": 0.9}, "PBEsol against r²SCAN": {"on_each_member's_sign": {"agree": 2, "disagree": 0}, "on_each_pair's_order": {"agree": 1, "disagree": 0}, "mean_difference": 0.0, "mean_absolute_difference_as_percent_of_the_mean_size": 0.0, "mean_absolute_difference_in_changes_between_members_as_percent_of_their_mean_size": 5.6}}}, {"quantity": "shift from free BCl3's Cl bonded to B, in eV", "methods_and_checks": ["Plane-wave PAW DFT in VASP 6.6.1, as the difference of total energies with and without a core hole, corrected on a surface for the hole's periodic images. Each functional takes the same structure, which r²SCAN+rVV10 in our DFT code relaxed, mostly from a learned potential's proposal. Each element's binding energies are tied to one measured line, so the functionals' agreement on their size shows little, and it's their changes between members that test them. The runs have a frozen core, and on our test molecules r²SCAN's 2p shifts of Al, Si, P and S were on average 6 to 7% larger than all-electron PySCF's, by up to 0.6 eV, and some metals' were off by as large a share or more. A small shift whose initial- and final-state parts nearly cancel can be off by a larger one. A member with unlike atoms of an element gives the sort that its note names. Unless the quantity names an element, that atom can be of another element from one member to the next, as the one that binds comes first. Outside metals each face has its own zero, its vacuum level, so a change of binding energy between faces includes that of their potentials, and spectra wouldn't show it as it stands. Members can differ in their site and coverage, and their own records have the known errors."], "members": [{"member": "bare amorphous Al₂O₃", "note": "2p3/2 of Cl, bonded to Al of the surface; counted from free BCl3's Cl bonded to B; its sort is unchecked against measurements", "r²SCAN": -2.58, "HSE06": -2.61, "PBEsol": -2.53}, {"member": "amorphous Al₂O₃ with 7.2 F per nm²", "note": "2p3/2 of Cl, bonded to Al of the surface; counted from free BCl3's Cl bonded to B; its sort is unchecked against measurements", "r²SCAN": -1.5, "HSE06": -1.52, "PBEsol": -1.51}], "agreement": {"margin": 0.1, "all methods": {"on_each_member's_sign": {"agree": 2, "disagree": 0}, "on_each_pair's_order": {"agree": 1, "disagree": 0}}, "HSE06 against r²SCAN": {"on_each_member's_sign": {"agree": 2, "disagree": 0}, "on_each_pair's_order": {"agree": 1, "disagree": 0}, "mean_difference": -0.025, "mean_absolute_difference_as_percent_of_the_mean_size": 1.2, "mean_absolute_difference_in_changes_between_members_as_percent_of_their_mean_size": 0.9}, "PBEsol against r²SCAN": {"on_each_member's_sign": {"agree": 2, "disagree": 0}, "on_each_pair's_order": {"agree": 1, "disagree": 0}, "mean_difference": 0.02, "mean_absolute_difference_as_percent_of_the_mean_size": 1.5, "mean_absolute_difference_in_changes_between_members_as_percent_of_their_mean_size": 5.6}}}, {"quantity": "shift from the substrate's own line, of a surface atom that the species has changed, in eV", "methods_and_checks": ["Plane-wave PAW DFT in VASP 6.6.1, as the difference of total energies with and without a core hole, corrected on a surface for the hole's periodic images. Each functional takes the same structure, which r²SCAN+rVV10 in our DFT code relaxed, mostly from a learned potential's proposal. Each element's binding energies are tied to one measured line, so the functionals' agreement on their size shows little, and it's their changes between members that test them. The runs have a frozen core, and on our test molecules r²SCAN's 2p shifts of Al, Si, P and S were on average 6 to 7% larger than all-electron PySCF's, by up to 0.6 eV, and some metals' were off by as large a share or more. A small shift whose initial- and final-state parts nearly cancel can be off by a larger one. A member with unlike atoms of an element gives the sort that its note names. Unless the quantity names an element, that atom can be of another element from one member to the next, as the one that binds comes first. Outside metals each face has its own zero, its vacuum level, so a change of binding energy between faces includes that of their potentials, and spectra wouldn't show it as it stands. Members can differ in their site and coverage, and their own records have the known errors."], "members": [{"member": "bare amorphous Al₂O₃", "note": "1s of surface O bonded to 2 Al, and to B of the species; its sort is unchecked against measurements", "r²SCAN": 1.22, "HSE06": 1.27, "PBEsol": 1.22}, {"member": "amorphous Al₂O₃ with 7.2 F per nm²", "note": "1s of surface O bonded to Al, and to B of the species; its sort is unchecked against measurements", "r²SCAN": 0.54, "HSE06": 0.51, "PBEsol": 0.5}], "agreement": {"margin": 0.1, "all methods": {"on_each_member's_sign": {"agree": 2, "disagree": 0}, "on_each_pair's_order": {"agree": 1, "disagree": 0}}, "HSE06 against r²SCAN": {"on_each_member's_sign": {"agree": 2, "disagree": 0}, "on_each_pair's_order": {"agree": 1, "disagree": 0}, "mean_difference": 0.01, "mean_absolute_difference_as_percent_of_the_mean_size": 4.5, "mean_absolute_difference_in_changes_between_members_as_percent_of_their_mean_size": 11.8}, "PBEsol against r²SCAN": {"on_each_member's_sign": {"agree": 2, "disagree": 0}, "on_each_pair's_order": {"agree": 1, "disagree": 0}, "mean_difference": -0.02, "mean_absolute_difference_as_percent_of_the_mean_size": 2.3, "mean_absolute_difference_in_changes_between_members_as_percent_of_their_mean_size": 5.9}}}]}